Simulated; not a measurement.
{"formula": "LiVMoF6", "space_group": "P-31c", "property": "effective masses", "method": {"name": "r²SCAN+U without spin–orbit coupling or phonons, as the bare bands' conductivity masses, averaged over each edge's carriers at 300 K", "program": "The DFT code and BoltzTraP2 26.3.1"}, "notes": ["A carrier's mass is the harmonic mean over directions.", "The distance to the next band is the least at one k-point, among the states within 0.1 eV of the edge.", "A density-of-states mass is that of one band with both spins which would hold as many carriers.", "The moments are held in their order, which a real crystal may have lost at 300 K. Another order, even of nearly the same energy, can halve or double a heavy mass.", "These masses can depend strongly on the U, and with the same U two codes differed by a quarter in one of our tests. Real carriers in such a crystal may hop as small polarons, which are left out.", "Coordinates of k are in the reciprocal axes of the conventional cell.", "The remaining notes are on the crystal's structure and ground state.", "The gap in r²SCAN+U may be too narrow, but a U on Mo or W can also open a gap in a crystal that is really a metal.", "r²SCAN+U can choose the wrong magnetic order, or give one to a crystal that really has none."], "caution": "Some of these results are doubtful; see the notes after them.", "structure": {"cell": {"a": 5.13, "c": 9.206}, "sites": [["Li", "2c", "1/3", "2/3", 0.25], ["V", "2d", "2/3", "1/3", 0.25], ["Mo", "2b", 0, 0, 0], ["F", "12i", 0.0101, 0.3375, 0.1292]], "relaxed_in": "r²SCAN+U (U = 1 eV on V and 2.7 eV on Mo)", "starting_structure": "a calculated one from the Alexandria database"}, "values": {"electron_mass_mₑ": 4.8, "electron_masses_by_direction_mₑ": {"in the ab plane": 6.8, "along c": 3.1}, "electron_density_of_states_mass_mₑ": 10, "effective_density_of_conduction_states_at_300_K_per_cm3": 8.2e+20, "conduction_bottom_at": "near k = (0.29, 0.25, 0.47)", "distance_to_the_next_conduction_band_of_its_spin_eV": 0.0, "distance_to_the_conduction_bottom_of_the_other_spin_eV": 0.07, "hole_mass_mₑ": 21, "hole_masses_by_direction_mₑ": {"in the ab plane": 32, "along c": 12}, "hole_density_of_states_mass_mₑ": 9.5, "effective_density_of_valence_states_at_300_K_per_cm3": 7.3e+20, "valence_top_at": "Γ", "distance_to_the_next_valence_band_of_its_spin_eV": 0.0, "distance_to_the_valence_top_of_the_other_spin_eV": "over 3"}, "ground_state": {"method": "r²SCAN+U", "program": "dft", "energy_above_hull_meV_per_atom": 3, "magnetic_order": "ferromagnetic"}, "notes_on_the_results": {"notes": ["Holes, whose edge lies at Γ: 31.8 mₑ in the ab plane and 12.2 along c, with a harmonic mean of 20.7. Their density-of-states mass, that of one band with both spins which would hold as many carriers as all their valleys do, is 9.46 mₑ. At the edge's own wavevector, the next band of its spin lies 0.10 eV lower. Among the states within 0.1 eV of the edge, that vertical distance falls to zero. The other spin's edge lies about 5.12 eV lower.", "HSE06 puts the conduction bottom at M, so the electrons' masses may differ from these.", "The remaining notes are on the crystal's structure and ground state.", "The lowest calculated mixture of competing phases rests on the fitted energy of Mo, with which that metal's compounds are usually off by 0.1 eV for each of its atoms, and seldom by over 0.3. Alloys and other metal-rich compounds of Mo are left out in r²SCAN+U, and one of them might lower the mixture."], "on_the_method": {"known_error": "We have no test on magnets or on bands as narrow as its electrons' and holes', whose masses depend strongly on the functional and the U, and whose real carriers often hop as small polarons."}}, "run_times": {"this_property": ["r²SCAN+U single point with band energies, 6 runs (18 atoms, 256 k-points, spin-polarised): from 10 s (bands at 1 k-point) to 43 s (bands at 320 k-points) on 16 vCPUs, summing to 2.5 min.", "BoltzTraP2, band interpolation and Boltzmann transport (18 atoms, 17 bands, 499 irreducible k-points): 18 s on 4 vCPUs (Intel Xeon).", "Together these used 41 vCPU-minutes."]}}